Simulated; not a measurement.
{"formula": "Zr4C3N", "space_group": "Pm-3m", "property": "optical response and colour of a metal", "method": {"name": "r²SCAN", "program": "dft", "known_error": "In our tests on 21 metals, its reflectance near 633 nm missed the measured one by 4 percentage points in the median, but by 19 to 28 in copper, TiN and AuAl₂, and in an earlier test by 38 in VN."}, "notes": ["The spectrum is that of independent particles, without local fields or spin–orbit coupling. The free electrons' damping isn't calculated, but taken as 0.1 eV. The transitions between bands are smeared by 0.1 eV, and their lifetimes, which would smooth peaks and dips, are left out.", "A reflectance is a flat surface's at normal incidence, and the colour is that of its mirror reflection in daylight. They and ε are means over polarisations. The film is free-standing and has that mean ε, and the sunlight is AM1.5G. The sphere is far smaller than the wavelength, and a value for a range is a mean over photon energy. The dip is the lowest clear local minimum from 390 to 750 nm, and its place is only rough.", "The lowest plasmon is taken as the first energy at which ε₁ rises through zero with an ε₂ under 2, or under 5 if that zero is sharp. The strongest peak of energy loss can lie far higher. Over 8 eV ε₁ often grazes zero, so the plasmon can be many eV wide, and another zero could have counted. Its energy hasn't been tested against measurement."], "structure": {"cell": {"a": 4.68}, "sites": [["Zr", "1a", 0, 0, 0], ["Zr", "3c", 0, 0.5, 0.5], ["C", "3d", 0.5, 0, 0], ["N", "1b", 0.5, 0.5, 0.5]], "relaxed_in": "r²SCAN", "starting_structure": "a calculated one from the Alexandria database"}, "values": {"unscreened_plasma_energy_of_free_electrons_eV": 4.69, "lowest_plasmon_eV": 15.81, "interband_onset_eV": null, "reflectance_percent": {"450 nm": 36, "550 nm": 34, "633 nm": 35, "650 nm": 35}, "permittivity_at_633_nm": {"ε1": 5.0, "ε2": 9.4}, "dip_in_reflectance": {"wavelength_nm": 550, "reflectance_percent": 34}, "interband_ε2": {"0.5 eV": 26, "0.75 eV": 19, "1 eV": 9.5, "1.25 eV": 7.7, "1.5 eV": 8.7, "2 eV": 9.1, "3 eV": 9.9, "5 eV": 10}, "colour_CIELAB": {"L*": 65, "a*": 1, "b*": -2, "C*": 2}, "sunlight_absorbed_by_an_opaque_piece_percent": 55, "daylight_through_a_10_nm_film_percent": 42, "absorption_of_a_small_sphere_in_water_um2_per_um3": {"400 to 700 nm": 14, "700 to 1350 nm": 11}, "mean_interband_ε2_from_800_to_2500_nm": 14}, "ground_state": {"method": "r²SCAN", "program": "dft", "energy_above_hull_meV_per_atom": 0, "magnetic_order": "none"}, "notes_on_the_results": {"notes": ["The mean ε₁ first rises through zero at 1.34 eV, but with an ε₂ of 8.6 that is too damped to count as a plasmon. The lowest zero that is sharp, or has little loss, is the plasmon at 15.81 eV.", "Up to 8 eV, the mean ε₂ of the transitions between bands has local peaks of 33 at 0.6 eV and 12 at 4.6 eV. It is already over 1 at 0.3 eV, the lowest energy that is looked at, so no onset is given. A clear window, in which it stays under 1 just above the plasmon, is looked for only where the plasmon lies under 5 eV.", "Between 0.5 and 5 eV, a small sphere of it in water absorbs with its most prominent peak at 1.27 eV, where its cross-section for each volume is 15 μm² per μm³ and ε is −1.8 + 8.7i. By 5 eV that cross-section has risen further, to 41. The sphere's plasmon needs ε₁ near −3.5 and a small ε₂."]}, "run_times": {"this_property": ["r²SCAN single point with independent-particle optics (8 atoms, 9×9×9 k-mesh, 53 empty bands): 2.2 min on 4 vCPUs (AMD EPYC)."]}}